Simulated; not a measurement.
{"step": "H in the O vacancy + H on a nearby anion → the vacancy + H₂, in a cell of charge +2", "site": "a vacancy of O", "place": "2.2 Å into the amorphous InGaZn₄O₇ from interface 1, amorphous InGaZn₄O₇ under amorphous Al₂O₃", "stack": "amorphous Al₂O₃ on amorphous InGaZn₄O₇", "series": ["the reactions of one O vacancy (at O123, a vacancy of O) in a stack of amorphous Al₂O₃ on amorphous InGaZn₄O₇, by the reagent", "the step H in the O vacancy + H on a nearby anion → the vacancy + H₂, in a cell of charge +2, at the O vacancy of amorphous InGaZn₄O₇ in a stack of amorphous Al₂O₃ on amorphous InGaZn₄O₇, by its depth at interface 1, amorphous InGaZn₄O₇ under amorphous Al₂O₃"], "model": "The clean cell has 273 atoms and is 11.0 × 11.0 Å in the plane. It repeats 14 Å of amorphous InGaZn₄O₇ and 11 Å of amorphous Al₂O₃, with no vacuum. The periodic stack has 14 Å of amorphous InGaZn₄O₇ and 11 Å of amorphous Al₂O₃, with two abrupt interfaces and no hydrogen. Both glasses were melted and quenched together, with walls to keep their cations from mixing, on the learned potential NEP89, and then annealed on the learned potential PET-MAD, while a restraint kept the layers from polarising along the normal. This one was chosen from 10 that r²SCAN relaxed, by their energies, gaps, built-in fields and odd coordinations. r²SCAN aged it by keeping whichever of 490 local disturbances lowered it, and relaxed its atoms and its period at a fixed area. The disorder of so small a cell leaves a built-in field of about 0.6 V/nm in the amorphous Al₂O₃, in r²SCAN. It is one model of many possible local structures.", "method": "Plane-wave PAW DFT in our DFT code, with waves that fade out about a cutoff of 510 eV and end at 561, the one k-point (¼, ¼, ¼) and 0.01 eV of Gaussian smearing. A model of springs sketched routes for this step, with its possible partners and the sides from which they meet. A learned potential followed those, and proposed 3 routes. The meta-GGA r²SCAN took a single point at each one's top, and relaxed the ends of each, with all atoms free in a fixed lattice. It ran a climbing-image nudged elastic band of five inner images on 2 of them, and the one with about the lowest top is given, with a preference for the named bonds and for low ends. The screened hybrid HSE06 then relaxed that route's ends and band again. The values in the double range-separated hybrid HISS are single points on HSE06's structures. A charge's periodic images are removed by this study's own solution of Komsa and Pasquarello's model for layered dielectrics. A band edge is the bulk's in the same functional, lined up by the potential in its layer. Every functional's start, top and end were solved with a search for lower electronic states. This is one step at one site of one model, and another mechanism can be lower. The energies have no vibrations, tunnelling or temperature.", "known_errors": "Against 10 measured activation energies of H₂'s reaction with dangling bonds and of the H's loss, with zero-point terms, HSE06 was 0.35 eV off on average (16% of their size). That missed our marks, but beat predicting no change between like cases. The others' mean misses were: HISS 0.36 eV (17%), r²SCAN 0.39 eV (18%). At the Si and Ge of a channel, its barriers counted from H₂ in the gas were on average 0.33 eV too low (21%), and its energies to free an H atom 0.48 eV too high (18%). Some of the measured barriers count from H₂ dissolved in the oxide, which could move that first error by 0.1 eV (6%) either way. Those are all in Si, SiGe, SiC or SiO₂, and no other material's, passivant's or step's energy was checked. In 162 cases drawn at random, a wider search from another seed found a top over 0.1 eV lower in r²SCAN for 11, by up to 1.05 eV (65% of its barrier). In 124 cases, VASP's r²SCAN barrier on the same structures differed by 0.01 eV on average (0.9%).", "notes": ["In r²SCAN another route's start, with the reactants placed otherwise, lies 0.45 eV under this one's, so the barrier from there is that much higher.", "The two paths differ in whether Ga3–O77, Ga4–O114 and Zn52–O77 change, so some of the functionals' spread may come from that."], "conventions": "The reaction energy is the end's less the start's. Each is this route's own local minimum, with the reactants or the products side by side, and their lowest form can lie well under it. Atoms keep their numbers in the clean stack, but for added ones and the site's own H, which follow those, and z runs across the layers. Each near atom is given in one periodic image, so a bond may cross the cell's edge. An IAO charge is an atom's charge in our DFT code's intrinsic atomic orbitals. This thin cell's gap is wider than the bulk's, so it can hold a carrier on atoms that it would leave in a thick layer.", "bonds_in_HSE06": {"broken": ["Ga3–O77", "Zn52–H274", "Zn61–H274", "O122–H275"], "formed": ["Ga4–O114", "Zn23–O122", "Zn52–O77", "Zn61–O116", "H274–H275"]}, "barrier_eV": {"HSE06": 1.4, "HISS": 1.43, "r²SCAN": 1.31}, "reverse_barrier_eV": {"HSE06": 0.32, "HISS": 0.41, "r²SCAN": 0.25}, "reaction_energy_eV": {"HSE06": 1.09, "HISS": 1.02, "r²SCAN": 1.06}, "agreement_of_the_functionals": {"spread_of_the_barrier": "0.12 eV, or 9% of HSE06's barrier", "all_give_the_reaction_energy_one_sign": true}, "paths": {"HSE06": {"distance_along_it_angstrom": [0.0, 0.57, 1.3, 1.98, 2.53, 3.51, 4.46], "uncorrected_energy_eV": [0.0, 0.11, 0.46, 0.79, 1.37, 1.11, 1.07], "lengths_angstrom": {"Ga3–O77": [2.04, 2.05, 2.08, 2.11, 2.12, 2.16, 2.47], "Ga4–O114": [2.78, 2.77, 2.64, 2.55, 2.53, 2.43, 2.2], "Zn23–O122": [2.89, 2.84, 2.87, 2.96, 2.82, 2.26, 2.23], "Zn28–H274": [2.9, 2.79, 2.73, 2.76, 2.66, 2.61, 2.62], "Zn52–O77": [3.23, 3.24, 3.0, 2.84, 2.76, 2.64, 2.22], "Zn52–H274": [1.69, 1.83, 2.39, 2.81, 3.0, 2.77, 2.82], "Zn53–H274": [2.53, 2.04, 1.68, 1.61, 1.74, 2.04, 2.21], "Zn61–O116": [2.76, 2.62, 2.38, 2.25, 2.21, 2.2, 2.21], "Zn61–H274": [1.74, 2.03, 2.46, 2.71, 2.69, 2.95, 3.16], "O122–H275": [0.99, 0.99, 0.97, 1.0, 1.48, 2.42, 2.74], "H274–H275": [2.64, 2.45, 1.99, 1.45, 0.88, 0.76, 0.77]}}, "r²SCAN": {"distance_along_it_angstrom": [0.0, 0.59, 1.21, 1.95, 2.56, 3.29, 4.07], "uncorrected_energy_eV": [0.0, 0.07, 0.38, 0.75, 1.3, 1.1, 1.04], "lengths_angstrom": {"Zn23–O122": [2.89, 2.82, 2.85, 2.92, 2.78, 2.31, 2.23], "Zn28–H274": [2.94, 3.09, 2.98, 2.84, 2.7, 2.65, 2.63], "Zn52–H274": [1.68, 1.74, 2.14, 2.71, 2.96, 2.79, 2.63], "Zn53–H274": [2.49, 2.14, 1.72, 1.6, 1.73, 1.97, 2.12], "Zn61–O116": [2.78, 2.71, 2.45, 2.28, 2.23, 2.21, 2.21], "Zn61–H274": [1.72, 1.88, 2.35, 2.65, 2.68, 2.81, 3.08], "O122–H275": [1.0, 0.99, 0.98, 1.0, 1.5, 2.26, 2.67], "H274–H275": [2.6, 2.48, 2.09, 1.5, 0.87, 0.77, 0.77]}}}, "hydrogen's_vibrations_in_r²SCAN": {"moving_atoms_with_all_others_held": ["H274", "H275"], "harmonic_modes_per_cm": {"start": [590, 915, 1009, 1220, 1464, 3015], "top": ["287i", 387, 795, 1147, 1366, 2471], "end": [176, 325, 511, 535, 814, 4001]}, "zero_point_energy_to_add_eV": {"barrier": {"H": -0.127, "D": -0.09}, "reverse_barrier": {"H": -0.012, "D": -0.009}, "reaction_energy": {"H": -0.115, "D": -0.081}}}, "rates": {"about": "Estimates as (kT/h) exp(−barrier/kT), with any zero-point term above, and with no entropy or tunnelling. They are for atoms that already lie as at that end, so the supply of a reactant isn't in them. A barrier under 0.15 eV has none, nor has a path with no top between its ends, or an end that is held or that lies over a dip. The isotope ratio is from the harmonic partition functions of the modes above. An error of 0.1 eV is a factor of 18 at 125 °C, and of 6 at 400 °C.", "forward at 125 °C": {"log10_per_second": {"HSE06": -3.2, "HISS": -3.6, "r²SCAN": -2.1}, "spread_in_decades": 1.5, "rate_over_that_with_D_for_every_moving_H": 2.8}, "forward at 400 °C": {"log10_per_second": {"HSE06": 3.6, "HISS": 3.4, "r²SCAN": 4.3}, "spread_in_decades": 0.9, "rate_over_that_with_D_for_every_moving_H": 2.0}, "reverse at 125 °C": {"log10_per_second": {"HSE06": 9.0, "HISS": 7.9, "r²SCAN": 9.9}, "spread_in_decades": 2.0, "rate_over_that_with_D_for_every_moving_H": 1.8}, "reverse at 400 °C": {"log10_per_second": {"HSE06": 10.8, "HISS": 10.2, "r²SCAN": 11.4}, "spread_in_decades": 1.2, "rate_over_that_with_D_for_every_moving_H": 1.8}}, "electrons_in_HSE06": {"gap of amorphous InGaZn₄O₇, eV": 2.47, "start": {"iao_charges": {"H274": -0.58, "H275": 0.35, "Zn52": 1.45, "Zn53": 1.49, "Zn61": 1.48, "Zn28": 1.46, "O122": -1.03}}, "top": {"iao_charges": {"H274": -0.26, "H275": 0.14, "Zn52": 1.5, "Zn53": 1.5, "Zn61": 1.52, "Zn28": 1.47, "O122": -1.12}}, "end": {"iao_charges": {"H274": 0.06, "H275": -0.07, "Zn52": 1.52, "Zn53": 1.5, "Zn61": 1.51, "Zn28": 1.45, "O122": -1.22}, "localised orbitals over the valence edge of amorphous InGaZn₄O₇": [{"eV": 4.75, "spin": "both", "filling": 0.0, "largest_shares": {"Zn61": 0.05, "Zn53": 0.04, "In14": 0.04, "H275": 0.04}}]}}, "ends_in_HSE06": {"start": [{"atom": "H274", "bonds_angstrom": {"Zn52": 1.69, "Zn61": 1.739}, "bond_angles_degrees": [110.1]}, {"atom": "H275", "bonds_angstrom": {"O122": 0.993}}, {"atom": "Zn52", "bonds_angstrom": {"H274": 1.69, "O118": 1.945, "O215": 1.965, "O259": 1.991}, "bond_angles_degrees": [95.2, 99.4, 99.8, 107.7, 125.2, 126.2]}, {"atom": "Zn53", "bonds_angstrom": {"O143": 1.885, "O78": 1.949, "O119": 1.996}, "bond_angles_degrees": [108.7, 114.3, 119.0]}, {"atom": "Zn61", "bonds_angstrom": {"H274": 1.739, "O245": 1.929, "O239": 1.94, "O122": 2.076}, "bond_angles_degrees": [86.1, 98.9, 104.4, 111.4, 119.0, 127.5]}, {"atom": "Zn28", "bonds_angstrom": {"O219": 1.869, "O122": 1.882, "O103": 1.889}, "bond_angles_degrees": [95.1, 130.8, 133.3]}, {"atom": "O122", "bonds_angstrom": {"H275": 0.993, "Zn28": 1.882, "Zn61": 2.076}, "bond_angles_degrees": [94.0, 105.2, 109.1]}], "end": [{"atom": "H274", "bonds_angstrom": {"H275": 0.768}}, {"atom": "H275", "bonds_angstrom": {"H274": 0.768}}, {"atom": "Zn52", "bonds_angstrom": {"O215": 1.894, "O118": 1.908, "O259": 2.015, "O77": 2.215}, "bond_angles_degrees": [81.1, 86.3, 104.4, 115.0, 125.3, 132.4]}, {"atom": "Zn53", "bonds_angstrom": {"O143": 1.896, "O78": 1.945, "O119": 1.979}, "bond_angles_degrees": [109.2, 117.8, 119.3]}, {"atom": "Zn61", "bonds_angstrom": {"O122": 1.9, "O239": 1.959, "O245": 1.982, "O116": 2.208}, "bond_angles_degrees": [79.9, 81.3, 108.0, 114.1, 121.0, 124.8]}, {"atom": "Zn28", "bonds_angstrom": {"O122": 1.849, "O103": 1.875, "O219": 1.949}, "bond_angles_degrees": [92.9, 121.1, 145.1]}, {"atom": "O122", "bonds_angstrom": {"Zn28": 1.849, "Zn61": 1.9, "In22": 2.209, "Zn23": 2.228}, "bond_angles_degrees": [85.3, 86.7, 114.6, 114.7, 119.0, 132.6]}]}, "near_atoms_in_HSE06_angstrom": {"start": {"H275": [-0.53, 0.89, -0.43], "H274": [0.73, -0.89, 1.06], "O122": [0.22, 1.42, -0.05], "Zn53": [-1.11, -1.9, -0.36], "Zn28": [1.51, 0.72, -1.22], "Zn61": [0.53, 0.65, 1.85], "O91": [-1.82, 0.82, -1.44], "O245": [-1.3, 0.64, 2.47], "O78": [-2.61, -1.11, 0.59], "In22": [-1.61, 2.85, -0.79], "O119": [-1.22, -1.74, -2.35], "O103": [1.31, -0.11, -2.91], "Ga8": [-3.25, 0.41, -0.34], "O219": [3.32, 0.29, -1.04], "Zn52": [2.21, -1.58, 1.49], "O259": [2.27, -2.85, -0.04], "O96": [-3.14, 1.98, 0.59], "O143": [-0.59, -3.66, 0.08], "O239": [2.06, 1.47, 2.71], "Zn23": [1.42, 3.59, -1.53], "Zn64": [3.02, -1.26, -2.69], "O116": [-0.06, 3.12, 2.91], "Al163": [-1.44, 2.06, 3.52], "O197": [-0.75, 4.4, 0.33], "O118": [3.73, -0.6, 2.23], "O215": [1.89, -2.83, 2.96], "Zn31": [-3.98, -2.47, -0.06], "O138": [2.49, 2.73, -3.0], "Ga2": [-2.38, -3.04, -2.94], "Al166": [3.3, 0.47, 3.6], "In14": [4.15, 1.65, -2.39], "Ga3": [4.08, -3.15, -0.31], "O102": [5.26, -1.89, 0.43], "O114": [2.9, 3.8, 3.17], "Ga4": [2.82, -4.46, 2.71], "O77": [4.14, -4.16, 1.47], "Zn38": [5.37, -1.6, 2.4]}, "top, those over 0.1 Å from the start": {"H275": [0.0, 0.0, 0.0], "H274": [0.18, -0.84, 0.16], "Zn28": [1.44, 0.89, -1.42], "Zn61": [0.51, 1.28, 1.8], "O91": [-2.0, 0.83, -1.6], "In22": [-1.49, 2.68, -0.74], "Zn52": [2.64, -1.84, 1.58], "O239": [2.16, 1.57, 2.72], "O118": [3.8, -0.55, 2.26], "O138": [2.53, 2.74, -2.89], "O114": [2.93, 3.93, 3.19], "Ga4": [2.81, -4.58, 2.75], "Zn38": [5.51, -1.51, 2.38]}, "end, those over 0.1 Å from the start": {"H275": [0.35, -0.83, 0.36], "H274": [0.84, -1.39, 0.17], "O122": [0.43, 1.86, -0.15], "Zn53": [-1.22, -1.96, -0.43], "Zn28": [1.32, 0.72, -1.31], "Zn61": [0.54, 1.37, 1.68], "O91": [-1.91, 0.77, -1.52], "O245": [-1.16, 0.68, 2.44], "In22": [-1.52, 2.7, -0.76], "O219": [3.2, 0.29, -1.06], "Zn52": [3.03, -2.22, 1.74], "O239": [2.2, 1.62, 2.69], "Zn23": [1.37, 3.49, -1.34], "Zn64": [2.97, -1.21, -2.77], "O197": [-0.85, 4.38, 0.36], "O118": [3.86, -0.58, 2.24], "O215": [1.92, -2.99, 3.06], "O138": [2.46, 2.82, -2.91], "Ga3": [4.04, -3.1, -0.57], "O102": [5.16, -1.99, 0.42], "O114": [2.92, 4.03, 3.2], "Ga4": [2.77, -4.81, 2.83], "O77": [4.04, -4.19, 1.64], "Zn38": [5.61, -1.44, 2.37]}}, "other_routes_in_r²SCAN": ["Its top lies 0.12 eV over the given one's."], "run_times": ["r²SCAN relaxation in our DFT code (273 atoms): 41 s on 16 vCPUs (AMD EPYC).", "r²SCAN single point with a search for lower states in our DFT code, 4 runs (273 to 274 atoms): 131 to 348 s each on 16 vCPUs (AMD EPYC, Intel Xeon).", "sketches of the reaction's routes from a model of springs: 8 s on 2 vCPUs (AMD EPYC).", "searches for saddles and their ends with a learned potential, and not DFT (274 atoms): 36 s on one shared H100.", "r²SCAN single point in our DFT code, 3 runs (274 atoms): 63 to 72 s each on 16 vCPUs (AMD EPYC).", "r²SCAN relaxation of a reaction's end in our DFT code, 6 runs (274 atoms): 143 to 282 s each on 16 vCPUs (AMD EPYC, Intel Xeon).", "r²SCAN elastic band in our DFT code, 2 runs (274 atoms): 1,016 to 2,131 s each on 16 vCPUs (Intel Xeon).", "HSE06 relaxation in our DFT code (273 atoms): 400 s on 16 vCPUs (AMD EPYC).", "HSE06 single point with a search for lower states in our DFT code (273 atoms): 607 s on 32 vCPUs (AMD EPYC).", "HSE06 relaxation of a reaction's end in our DFT code, 2 runs (274 atoms): 15 to 25 s each on one H200.", "HSE06 elastic band in our DFT code (274 atoms): 153 s on one H200.", "HSE06 single point with a search for lower states in our DFT code, 3 runs (274 atoms): 39 to 47 s each on one H200.", "HISS single point with a search for lower states in our DFT code, 3 runs (274 atoms): 68 to 109 s each on one H200.", "HISS single point with a search for lower states in our DFT code (273 atoms): 625 s on 32 vCPUs (AMD EPYC).", "r²SCAN displacements of hydrogen in our DFT code, 3 runs (274 atoms): 265 to 365 s each on 16 vCPUs (AMD EPYC)."]}